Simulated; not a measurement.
{"formula": "Li5OsO6", "space_group": "C2/m", "property": "band gap", "method": {"name": "HSE06, without phonons or spin–orbit coupling", "program": "dft", "known_error": "In our one test on a magnet of a 4d or 5d metal HSE06's gap was about 2 eV wider than the measured one, and in 44 magnetic insulators of 3d metals it missed by 0.7 eV on average."}, "notes": ["Whether the gap is direct is judged in the zone of the magnetic cell, which is twice as large as the crystal's primitive cell and folds its bands.", "Spin–orbit coupling, which is left out, may change this gap.", "An atomic sphere holds only a third to three quarters of a 4d or 5d ion's spin.", "The remaining notes are on the crystal's structure and ground state.", "The magnetic orders were compared without spin–orbit coupling, which is strong on Os, and can change which is lowest.", "r²SCAN can choose the wrong magnetic order, or give one to a crystal that really has none."], "caution": "Some of these results are doubtful; see the notes after them.", "values": {"band_gap_eV": 1.37, "gap_type": "indirect", "least_direct_gap_eV": 1.46, "band_gap_with_spin_orbit_eV": null, "sizes_of_the_largest_moments_within_atomic_spheres_μB": {"Os": 0.42}}, "structure": {"cell": {"a": 5.012, "b": 8.714, "c": 4.972, "beta": 109.59}, "sites": [["Li", "2a", 0, 0, 0], ["Li", "4g", 0, 0.3164, 0], ["Li", "4h", 0, 0.1706, 0.5], ["Os", "2d", 0, 0.5, 0.5], ["O", "4i", 0.2734, 0, 0.7253], ["O", "8j", 0.2329, 0.3452, 0.7372]], "relaxed_in": "r²SCAN", "starting_structure": "a calculated one from the Materials Project"}, "ground_state": {"method": "r²SCAN", "program": "dft", "energy_above_hull_meV_per_atom": 0, "band_gap_eV": 0.19, "band_gap_with_spin_orbit_eV": 0.18, "magnetic_order": "antiferromagnetic"}, "notes_on_the_results": {"notes": ["HSE06 can hold up moments and open a false gap in a compound of a 4d or 5d metal that is really a metal, as many ruthenates and molybdates are.", "HSE06 with spin–orbit coupling isn't set up here for magnets. The change that the coupling makes in r²SCAN would leave a gap of 1.36 eV, but what it does to this partly filled shell there needn't hold in HSE06."]}, "run_times": {"this_property": ["HSE06 single point with band energies, 2 runs (24 atoms, 45 k-points, spin-polarised): 63 s (bands at 14 k-points) and 65 s (bands at 11 k-points) on 16 vCPUs (AMD EPYC)."]}}